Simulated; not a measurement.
{"formula": "ScPdB4", "space_group": "Pbam", "property": "plasma frequency and Fermi velocity", "method": {"name": "r²SCAN", "program": "The DFT code and BoltzTraP2 26.3.1", "known_error": "In our tests on 28 metals, its plasma frequencies missed the measured ones by 13% in the median and were mostly too high, most of all in the magnets Fe and FeSn, at 1.7 and 2.6 times the measured."}, "notes": ["BoltzTraP2 interpolated the bands from 1046 irreducible k-points. The sums over the Fermi surface are at 300 K, without spin–orbit coupling. The plasma frequency is Drude's, unscreened. All electrons are taken to have one mean free path λ, which isn't calculated. Correlations that make electrons heavier are left out."], "structure": {"cell": {"a": 5.876, "b": 11.4, "c": 3.488}, "sites": [["Sc", "4g", 0.1276, 0.1489, 0], ["Pd", "4g", 0.139, 0.4047, 0], ["B", "4h", 0.0254, 0.6948, 0.5], ["B", "4h", 0.1191, 0.5505, 0.5], ["B", "4h", 0.132, 0.969, 0.5], ["B", "4h", 0.2019, 0.8131, 0.5]], "relaxed_in": "r²SCAN", "starting_structure": "a calculated one from the Alexandria database"}, "values": {"plasma_frequency_eV": 2.99, "rms_fermi_velocity_1e5_m_per_s": 3.3, "resistivity_times_mean_free_path_1e-16_ohm_m2": 19.4, "lowest_plasma_frequency_eV": 2.2, "highest_plasma_frequency_eV": 3.78, "resistivity_times_mean_free_path_along_best_axis_1e-16_ohm_m2": 12.5, "resistivity_times_mean_free_path_along_worst_axis_1e-16_ohm_m2": 33.9}, "ground_state": {"method": "r²SCAN", "program": "dft", "energy_above_hull_meV_per_atom": 83, "magnetic_order": "none"}, "notes_on_the_results": {"notes": ["The plasma frequency is 3.78 eV along c, 2.78 along a and 2.20 along b, with a root mean square of 2.99. On their own k-mesh, these sums have 0.31 states per eV and atom at the Fermi level.", "The resistivity times λ is 12.5 × 10⁻¹⁶ Ω m² along c, 21.9 along a and 33.9 along b, with a harmonic mean of 19.4."]}, "run_times": {"this_property": ["r²SCAN single point with band energies, 7 runs (24 atoms, 210 k-points): from 16 s (bands at 402 k-points) to 72 s (bands at 320 k-points) on 16 vCPUs, summing to 4.0 min.", "BoltzTraP2, band interpolation and Boltzmann transport, 4 runs (24 atoms, 10 bands): from 4 s (66 irreducible k-points) to 7 s (1,046 irreducible k-points) on 4 vCPUs (AMD EPYC), summing to 20 s.", "Together these used 65 vCPU-minutes."]}}